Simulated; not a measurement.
{"formula": "Cu2CdSnSe2S2", "space_group": "Fmm2", "property": "point defect", "of": {"defect": "Cd vacancy"}, "method": {"name": "DD-RSH-CAM supercell at one k-point, with the atoms held where r²SCAN left them after a search in PBEsol, and corrected for its size", "program": "VASP 6.6.1, with our DFT code for the band gap and the permittivities, our DFT code for the step to the valence-band top, and pydefect 0.10.1 for the correction", "known_error": "This sort of defect wasn't checked systematically, but donors' levels deeper than 0.1 eV were 0.4 eV from measured ones on average, and anion vacancies' 0.2 eV. Any check of this hybrid's levels against measurement, here or in the notes, used r²SCAN's step from the supercell's highest filled level to the valence-band top. None was repeated with the hybrid's own step, which is used here. That step is calculated in our DFT code, and is taken to be the same in VASP."}, "notes": ["Charges from +2 to −2 were calculated, in a supercell of 48 atoms whose images lie 10.6 Å apart. There, at one mean-value k-point, away from Γ, VASP relaxed 18 defect structures with PBEsol, and then, with r²SCAN, the best at each charge that the defect held. A relaxation stops, often at its first step in the second functional, once it is predicted to gain under 4 meV more in the first or 8 meV in the second, and that gain is counted. One that runs out of steps may have up to 50 meV left. The size correction (after Kumagai and Oba) uses a static permittivity of 12.5 to 12.8 by axis, from our DFT code's perturbation theory with r²SCAN. That functional gives this crystal a direct gap of only 0.19 eV, so the permittivity is a rough one, from a coarse k-mesh that avoids the points of high symmetry.", "At a charge of 0 or above, the vacancy's holes can bond the anions around it in many ways. So further starting structures brought those anions together, or moved one towards the empty site. The most promising new structures, if any, were also relaxed in r²SCAN, and count where it finds them clearly lower. A still lower one isn't ruled out.", "Only the nearest neighbours are listed, so longer bonds may be left out.", "The remaining notes are on the crystal's structure and ground state.", "r²SCAN puts Cu's and Ag's filled d levels too high, so such a compound's gap is typically 0.6 to 1.1 eV too narrow, and can close."], "caution": "Some of these results are doubtful; see the notes after them.", "structure": {"cell": {"a": 8.08, "b": 8.071, "c": 11.194}, "sites": [["Cu", "8b", 0.25, 0.25, 0], ["Cd", "4a", 0, 0, 0.2282], ["Sn", "4a", 0, 0, 0.7345], ["Se", "8d", 0.2464, 0, 0.8776], ["S", "8c", 0, 0.2393, 0.5976]], "relaxed_in": "r²SCAN", "starting_structure": "a calculated one from the Open Quantum Materials Database"}, "values": {"host_band_gap_eV": 1.14, "stable_charges": [0, -1, -2], "transition_levels": [{"charges": "0/-1", "above_valence_band_eV": null, "below_conduction_band_eV": null}, {"charges": "-1/-2", "above_valence_band_eV": null, "below_conduction_band_eV": null}]}, "ground_state": {"method": "r²SCAN", "program": "our DFT code", "energy_above_hull_meV_per_atom": 20, "magnetic_order": "none"}, "notes_on_the_results": {"notes": ["Those differ slightly, which adds to the error of any difference between the runs, and can by itself fail a check.", "VASP then ran DD-RSH-CAM on three of the defect's structures and on the perfect cell, with the atoms held. Those are the states that were stable in r²SCAN or might become so, and the hybrid hasn't tested any other charge. The valence-band top is the perfect cell's highest level, moved by DD-RSH-CAM's own step from its k-point to the true top, and the gap of 1.1 eV is DD-RSH-CAM's by our DFT code. These values leave out spin–orbit coupling, which narrows the ground state's gap by 0.02 eV. The step from the perfect cell's highest filled level to the valence-band top is 0.19 eV, by two DD-RSH-CAM runs in our DFT code on r²SCAN's structures: the perfect supercell at its one k-point, and the crystal's own cell on a k-mesh. Having only one k-point shifts that level, usually downwards through the exact exchange, and counting the step from it cancels that error. DD-RSH-CAM's share of exact exchange falls from 100% at short range to 9% at long range, which is the inverse of the crystal's electronic permittivity, and is half way between at 0.4 Å. In our tests DD-RSH-CAM gives Cu₂O its measured gap, but makes those of CuCl, CuBr and CuI 0.5 to 0.8 eV too wide.", "A carrier is widely spread in the hybrid. In so small a cell its exchange with itself and the size correction then make its level too deep, so that isn't settled. In our tests such acceptors came out 0.15 to 0.35 eV deeper than measured.", "As the Fermi level rises through the gap, the defect's charge goes from 0 to −1, then −2. (0/−1) isn't settled, and came out 0.09 eV above the valence-band top and 1.05 eV below the conduction-band bottom. (−1/−2) isn't settled, and came out 0.47 eV above the valence-band top and 0.67 eV below the conduction-band bottom. No positive state was found to be stable in the gap.", "Counting from the valence-band top, the study from r²SCAN's energies, in HSE06's gap of 0.9 eV, has (0/−1) at 0.09 eV; (−1/−2) shallow, about 0.2 eV from the valence-band top by a hydrogen-like model. That puts (0/−1) 0.77 eV below HSE06's conduction-band bottom.", "At a charge of −2, its 2 nearest S (at first 2.56 Å away) move about 0.1 Å inwards, and its 2 nearest Se (at first 2.64 Å away) move about 0.25 Å inwards. At a charge of −1, with one unpaired electron and 37% of the atoms' spin on one S, one Se and three Cu, its 2 nearest S (at first 2.56 Å away) move about 0.05 Å inwards, and its 2 nearest Se (at first 2.64 Å away) move about 0.25 Å inwards. At a charge of 0, one Se atom nearby moves 1.1 Å towards the site, and then has 1 S at 2.30 Å, 1 Cu at 2.46 Å and 1 Sn at 2.66 Å.", "At a charge of −1 a carrier has a wide orbital, which in so small a cell gains up to 0.16 eV too much by exchange with itself, so it may be bound that much less."]}, "run_times": {"this_property": ["Our DFT code, r²SCAN DFPT permittivity and Born charges with their ground state (8 atoms, 200 k-points, 10×10×10 k-mesh for the density and further k-points of its own for the field's response): 86 s on 16 vCPUs (AMD EPYC).", "Our DFT code, RPA@r²SCAN dielectric matrix at one q-point with its ground state (8 atoms, 4 k-points, 761 empty bands, 150 eV screening cutoff): 35 s on 16 vCPUs (AMD EPYC).", "Our DFT code, DD-RSH-CAM single point (8 atoms, 75 k-points): 86 s on 16 vCPUs (AMD EPYC).", "Our DFT code, DD-RSH-CAM's screened stand-in single point with band energies (8 atoms, 75 k-points, bands at 2 k-points): 78 s on 16 vCPUs (AMD EPYC).", "Our DFT code, r²SCAN single point (8 atoms, 4×4×4 k-mesh): 8 s on 4 vCPUs (AMD EPYC).", "Our DFT code, HSE06 single point with band energies, 2 runs (8 atoms, 75 k-points): 71 s (bands at 2 k-points) and 96 s (bands at 4 k-points) on 16 vCPUs (AMD EPYC).", "Our DFT code, HSE06 single point (8 atoms, 75 k-points): 55 s on 16 vCPUs (AMD EPYC).", "Our DFT code, r²SCAN single point with band energies (8 atoms, 5×5×5 k-mesh, bands at 4 k-points): 13 s on 4 vCPUs (AMD EPYC).", "Our DFT code, r²SCAN DFPT permittivity and Born charges with their ground state (8 atoms, 4×4×4 k-mesh): 3.3 min on 16 vCPUs (AMD EPYC).", "Our DFT code, r²SCAN DFPT Γ-point phonons with their ground state (8 atoms, 4×4×4 k-mesh): 11 min on 16 vCPUs (AMD EPYC).", "pydefect, finite-size charge corrections, 14 runs: 2 to 4 s each on 4 vCPUs, summing to 39 s.", "Our DFT code, DD-RSH-CAM single point of the perfect supercell for the step to the valence-band top (48 atoms, 1 k-point): 16 s on 16 vCPUs (Intel Xeon).", "Our DFT code, DD-RSH-CAM single point with band edges for the step to the valence-band top (8 atoms, 125 k-points): 18 s on 16 vCPUs (Intel Xeon).", "Its runs, timed or not, include those on the perfect crystal, and the semilocal search for the defect's structures."]}}